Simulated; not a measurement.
{"formula": "Nb4Pt5Sn5", "space_group": "I-4", "property": "effective masses", "method": {"name": "r²SCAN without spin–orbit coupling or phonons, as the bare bands' conductivity masses, averaged over each edge's carriers at 300 K", "program": "The DFT code and BoltzTraP2 26.3.1", "known_error": "In our tests against HSE06 with spin–orbit coupling, r²SCAN's mean masses were 8% off for the electrons of 12 semiconductors and 13% off for the holes of nine, which were mostly too light."}, "notes": ["A carrier's mass is the harmonic mean over directions.", "The distance to the next band is the least at one k-point, among the states within 0.1 eV of the edge.", "Coordinates of k are in the reciprocal axes of the conventional cell.", "The remaining notes are on the crystal's structure and ground state.", "In an intermetallic compound, boride, carbide or silicide of a transition metal, the gap in r²SCAN can be too wide as well as too narrow."], "structure": {"cell": {"a": 9.83, "c": 6.246}, "sites": [["Nb", "8g", 0.0985, 0.199, 0.2532], ["Pt", "2a", 0, 0, 0], ["Pt", "8g", 0.108, 0.7147, 0.4749], ["Sn", "2c", 0, 0.5, 0.25], ["Sn", "8g", 0.0873, 0.2204, 0.7589]], "relaxed_in": "r²SCAN", "starting_structure": "a calculated one from the Open Quantum Materials Database"}, "values": {"electron_mass_mₑ": 0.66, "electron_masses_by_direction_mₑ": {"in the ab plane": 1.1, "along c": 0.38}, "electron_density_of_states_mass_mₑ": 1.3, "effective_density_of_conduction_states_at_300_K_per_cm3": 3.8e+19, "conduction_bottom_at": "zone-boundary point k = (0.5, 0.5, 0)", "distance_to_the_next_conduction_band_eV": 0.22, "hole_mass_mₑ": 2.0, "hole_masses_by_direction_mₑ": {"in the ab plane": 7.0, "along c": 0.81}, "hole_density_of_states_mass_mₑ": 5.8, "effective_density_of_valence_states_at_300_K_per_cm3": 3.5e+20, "valence_top_at": "zone-boundary point k = (0.5, 0, 0.5)", "distance_to_the_next_valence_band_eV": 0.09}, "ground_state": {"method": "r²SCAN", "program": "dft", "energy_above_hull_meV_per_atom": 0, "magnetic_order": "none"}, "run_times": {"this_property": ["r²SCAN single point with band energies (14 atoms, 96 k-points, bands at 31 k-points): 40 s on 4 vCPUs (AMD EPYC).", "r²SCAN single point with band energies, 5 runs (14 atoms, 96 k-points): from 25 s (bands at 195 k-points) to 51 s (bands at 265 k-points) on 16 vCPUs (AMD EPYC), summing to 3.6 min.", "BoltzTraP2, band interpolation and Boltzmann transport (14 atoms, 8 bands, 661 irreducible k-points): 26 s on 4 vCPUs (AMD EPYC).", "Together these used 61 vCPU-minutes."]}}